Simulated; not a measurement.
{"formula": "CoRuIr4", "space_group": "Cmc2_1", "property": "magnetic ground state among collinear orders", "method": {"name": "r²SCAN", "program": "dft", "known_error": "On metals of V to Ni other than oxides and halides in our tests, it told rightly whether a magnet has a net moment or is an antiferromagnet in 82 of 96, made strong magnets' net moments 14% too large on average, and gave moments to 13 of 22 that have no magnetic order. Its competing phases and elements may have used any of our builds. Put on one zero, their energies agreed within 0.13 meV per atom in nine of ten, but about one magnetic run in fifty ended in another state."}, "notes": ["The moments are spins alone, and a site's is that within a sphere whose radius is about 0.4 of its atom's shortest bond.", "A label such as Ir2 counts that element's sites, in the structure's order.", "The values with spin–orbit coupling rest on a further run, with no atom moved and the spins started along c. All the others leave it out.", "r²SCAN puts the magnetic metals Cr, Fe and Co too low in energy beside many of their compounds, so one that has been made can seem unstable, most of all where that element is among its competing phases.", "Plain r²SCAN's moments in the antiferromagnetic metals that we tested were about right where the measured ones are large, but 1 to 2 μB too high where those are about 2 μB or less. Plain r²SCAN also gives moments, small or large, to many metals that have no magnetic order."], "caution": "Some of these results are doubtful; see the notes after them.", "structure": {"cell": {"a": 3.787, "b": 11.379, "c": 7.579}, "sites": [["Co", "4a", 0, 0.1647, 0], ["Ru", "4a", 0, 0.3322, 0.2493], ["Ir", "4a", 0, 0.0018, 0.7503], ["Ir", "4a", 0, 0.1669, 0.5003], ["Ir", "4a", 0, 0.3307, 0.7486], ["Ir", "4a", 0, 0.4984, 0.4989]], "relaxed_in": "r²SCAN", "starting_structure": "a calculated one from the Alexandria database"}, "values": {"magnetic_order": "antiferromagnetic", "kind_of_order_is_decided_in_this_method": true, "net_moment_μB_per_formula_unit": 0.0, "site_moments_μB": {"Co": [1.86, -1.86], "Ru": [0.17, -0.17], "Ir2": [0.11, -0.11], "Ir3": [0.13, -0.13], "Ir4": [0.05, -0.05]}, "with_spin_orbit": {"sizes_of_spin_moments_μB": {"Co": 1.84, "Ru": 0.18}}, "without_it_on_the_same_k_points": {"sizes_of_spin_moments_μB": {"Co": 1.87, "Ru": 0.18}}, "list_of_orders": [{"order": "the ground state's order (spins opposed in none of the Co–Co pairs at 3.79 Å, none at 4.64 Å, all at 5.36 Å and all at 5.99 Å)", "energy_meV_per_magnetic_atom": -49}, {"order": "parallel spins", "energy_meV_per_magnetic_atom": 0}, {"order": "spins opposed in none of the Co–Co pairs at 3.79 Å, all at 4.64 Å, all at 5.36 Å and none at 5.99 Å", "energy_meV_per_magnetic_atom": 5.7}, {"order": "spins opposed in all of the Co–Co pairs at 3.79 Å, half at 4.64 Å, all at 5.36 Å and half at 5.99 Å", "energy_meV_per_magnetic_atom": 6.3}]}, "ground_state": {"method": "r²SCAN", "program": "dft", "energy_above_hull_meV_per_atom": 56}, "notes_on_the_results": {"notes": ["By their coarse meshes of k-points, the list's energies can be several meV off.", "Spins are parallel out to 4.66 Å, and opposed in all of the Co–Co pairs at 5.33 Å and in all at 6.00 Å. The spins form (010) layers 1.9 to 3.7 Å apart, two up and two down.", "This is the lowest state found from ten collinear starts. The list's distances and energies, per Co, are from rougher runs with fewer k-points, on the structure relaxed from parallel spins. With the two compared states relaxed and with the full k-points, this state lies 53 meV per Co below parallel spins. The list leaves out further states, from +23 up."]}}